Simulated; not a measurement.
{"formula": "Sr4Ca3Sn3N2", "space_group": "Cmmm", "property": "orbital make-up of the electronic states", "method": {"name": "r²SCAN, with Löwdin's projections of the states", "program": "our DFT code", "known_error": "In our tests on 61 crystals, our DFT code and VASP agreed within 0.05 eV on a centre and 1 point on a share nine times in ten, but another choice of orbitals often changes a share by 10 to 60% of itself, and typically moves a centre by 0.1 eV, or by 0.3 for an early metal's d and 0.7 for a metal's p."}, "notes": ["Our DFT code projects the states on free atoms' orbitals, made orthogonal by Löwdin's method, and our own script averages over energy, so counts and shares are approximate.", "A shell's centre is the mean energy of the middle 80% of its filled states, over all its element's atoms, and its marks are the means around their 10% and 90% points. Its count includes its share of the bonds, so a formally empty shell has one too.", "What a shell has below the lowest energy that is counted, as in the 2s bands of N, O and F, is left out, so its count can be short.", "Energies are from the Fermi level, and states are counted down to −12 eV, or −17 for Sn 5s. A shell may have gaps between its marks, so its centre is a mean and needn't be a level. Weight in a distant band can pull a mark far out, and the centre too.", "Densities of states are of both spins, and are converged to about 5%, except beside narrow peaks and in dips. Those at the Fermi level are averaged over about 0.1 eV, so beside a steep edge they take in its tail.", "The rest of the states lies in shells that aren't named, such as most elements' outer s, or in no orbital, as between the atoms. Most metals' empty p shells aren't projected on, so their neighbours' counts and shares take in part of that weight.", "The empty d shells of Sr and Ca are projected on for the shares, and not for the counts.", "The d shells of Sr and Ca are wide enough to take in part of the neighbours' states, so their weight at the Fermi level can be too high.", "These states are calculated without spin–orbit coupling, which would split Sn 5p."], "caution": "The crystal's structure or ground state is in some doubt; see the notes after the results.", "values": {"filled_shells": {"Sn 5s": {"electrons_per_atom": 1.7, "centre_eV": -7.07, "lower_mark_eV": -8.7, "upper_mark_eV": -5.2}, "Sn 5p": {"electrons_per_atom": 3.8, "centre_eV": -1.72, "lower_mark_eV": -3.4, "upper_mark_eV": -0.7}, "N 2p": {"electrons_per_atom": 4.9, "centre_eV": -1.9, "lower_mark_eV": -2.7, "upper_mark_eV": -1.3}}, "states_at_the_fermi_level_per_eV_per_atom": 0.069, "mean_states_per_eV_per_atom_in_ranges_from_the_fermi_level": {"−1.5 to 0 eV": 0.56, "−0.3 to 0 eV": 0.096, "0 to 0.3 eV": 0.069, "0 to 1.5 eV": 0.28}, "shares_at_the_fermi_level_percent": {"Sn 5p": 48, "Sr 4d": 27, "Ca 3d": 8, "N 2p": 6, "Sn 5s": 6, "the rest": 6}, "states_at_the_fermi_level_per_eV_per_atom_of_its_element": {"Sr 4d": 0.057, "Ca 3d": 0.021, "Sn 5s": 0.016, "Sn 5p": 0.13, "N 2p": 0.024}}, "structure": {"cell": {"a": 4.881, "b": 25.089, "c": 5.271}, "sites": [["Sr", "4i", 0, 0.1963, 0], ["Sr", "4j", 0, 0.0945, 0.5], ["Ca", "2a", 0, 0, 0], ["Ca", "4i", 0, 0.4079, 0], ["Sn", "2c", 0.5, 0, 0.5], ["Sn", "4j", 0, 0.2897, 0.5], ["N", "4i", 0, 0.0993, 0]], "relaxed_in": "r²SCAN", "starting_structure": "a calculated one from the Open Quantum Materials Database"}, "ground_state": {"method": "r²SCAN", "program": "our DFT code", "energy_above_hull_meV_per_atom": 2, "magnetic_order": "none"}, "notes_on_the_results": {"notes": ["Within 1.5 eV of the Fermi level the density of states, per eV and atom and averaged over about 0.1 eV, is highest (1.49) at −1.40 eV. It stays above half of that from −1.83 to −1.18 eV, which reaches beyond those 1.5 eV. Within 1.5 eV of the Fermi level it is lowest (0.059) at +0.10 eV.", "The remaining notes are on the crystal's structure and ground state.", "The ground state's bands, in r²SCAN, touch or overlap only slightly, and that functional can close a real gap."]}, "run_times": {"this_property": ["Our DFT code, r²SCAN single point with density of states, 2 runs (12 atoms, 448 k-points, 2,548-point k-mesh for the density of states): 78 to 82 s each on 16 vCPUs (AMD EPYC).", "Of these, the runs added for the analysis of the shells (methods run: r²SCAN) used 21 vCPU-minutes.", "Of these, the runs added for the analysis of the Fermi level (methods run: r²SCAN) used 22 vCPU-minutes.", "A calculation may also rest on runs that weren't added for it."]}}